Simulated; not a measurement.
{"formula": "RuP2", "space_group": "Pnnm", "property": "relaxed structure and ground state", "method": {"name": "r²SCAN-L", "program": "VASP 6.6.1", "in_general": "The crystal is relaxed with density functional theory in VASP, a plane-wave PAW code, using r²SCAN-L, a meta-GGA functional that takes the density's Laplacian in place of the orbitals' kinetic energy, with spin. DFT starts from a learned potential's guess (PET-MAD or PET-OMat) where that lies near the starting structure, and from the starting structure too where the guess goes far. A few collinear magnetic orders are tried wherever a moment survives, and the relaxation keeps the starting symmetry unless such an order lowers it. All this is at 0 K, for perfectly ordered crystals, without zero-point energy, spin–orbit coupling, a Hubbard U or long-range dispersion forces. VASP gives the energies, forces and stresses, and our own optimiser moves the atoms and the cell, with the stress corrected for the finite cutoff. With moments it converges badly in VASP at these settings. In our tests on 16 small magnets a tenth of its runs failed, and only four crystals had a result after four or more hours on 16 CPUs. Four elements that it doesn't take here converged in it to energies that seem too low by over 0.1 eV per atom, and a compound could do the same.", "caveats": ["In our tests this functional took one or more elements, which it isn't run on, to energies that seem too low by over 0.1 eV per atom. A compound could do the same."]}, "values": {"volume_Å3_per_atom": 14.77, "density_g_per_cm3": 6.11, "formation_energy_eV_per_atom": -0.61, "band_gap_eV": 0.54, "least_direct_gap_eV": 0.98, "magnetic_order": "none"}, "structure": {"cell": {"a": 5.131, "b": 5.925, "c": 2.915}, "sites": [["Ru", "2a", 0, 0, 0], ["P", "4g", 0.1622, 0.3739, 0]], "relaxed_in": "r²SCAN-L", "starting_structure": "a measured one from the Crystallography Open Database", "before_relaxation": {"space_group": "Pnnm", "cell": {"a": 5.117, "b": 5.892, "c": 2.871}, "sites": [["Ru", "2a", 0, 0, 0], ["P", "4g", 0.1617, 0.3727, 0]]}}, "measured": ["Measured at an unlisted temperature: a = 5.117 Å, b = 5.892 Å and c = 2.871 Å (Acta Chemica Scandinavica A 31, 253, 1977; COD 9009913). The relaxed volume is 2.4% larger. In the measured cell, the relaxed fractional coordinates put every atom within 0.01 Å of its measured place."], "notes_on_the_results": {"notes": ["Relaxed RuP₂: space group Pnnm, 6 atoms in the primitive cell, 14.77 Å³ per atom, 6.11 g/cm³", "Neighbours: Ru has 6 P (2 at 2.37 and 4 at 2.38 Å) and 2 Ru at 2.91 Å [RuP₆ octahedron, angles 75 to 105°]. P has 1 P at 2.24 Å and 3 Ru (1 at 2.37 and 2 at 2.38 Å).", "Formation energy: −0.610 eV per atom, from hcp Ru (space group P6_3/mmc) and black P (space group Cmce; measured enthalpies usually start from red P or else from white P, which lies higher).", "Magnetism: no moments survive from a start with parallel spins.", "Band gap (r²SCAN-L): 0.54 eV, indirect, from a point near k = (0.5, 0.5, 0.14) to a point near k = (0, 0, 0.21). The least direct gap is 0.98 eV, at a point near k = (0, 0.26, 0.24). Here k is in the reciprocal axes of the conventional cell."]}, "run_times": {"this_calculation": ["VASP, r²SCAN-L single point, 3 runs (6 atoms): from 64 s (60 k-points, spin-polarised, light settings) to 1.7 min (256 k-points) on 4 vCPUs (AMD EPYC), summing to 4.5 min.", "The learned potential PET-OMat, finite-difference Hessian to precondition DFT's relaxation, 2 runs (6 atoms): 11 s each on 4 vCPUs (AMD EPYC).", "VASP, r²SCAN-L relaxation (6 atoms, 108 k-points, 3 steps): 2.7 min on 4 vCPUs (AMD EPYC).", "VASP, r²SCAN-L relaxation (6 atoms, 224 k-points, 3 steps): 1.8 min on 16 vCPUs (AMD EPYC).", "VASP, r²SCAN-L single point with band energies (6 atoms, 224 k-points, bands at 302 k-points): 1.9 min on 16 vCPUs (AMD EPYC).", "Together these used 90 vCPU-minutes."]}}